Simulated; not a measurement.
{"formula": "Pt9In2Bi", "space_group": "P4/mmm", "property": "Bader charges", "method": {"name": "r²SCAN, with Bader's analysis of the density", "program": "our DFT code", "known_error": "In our tests on over 100 crystals, our DFT code's and VASP's mean charges of an element differed by 0.01 e in the median, and by about 0.3 e at most, in perchlorates, where our DFT code's match a calculation with all the electrons."}, "notes": ["A Bader charge is not an oxidation state: in a salt it's usually smaller, and in an alloy it also counts how the atoms share the space.", "Our own script averages the atoms' charges, and gives any maximum of the density on a bond between two like atoms of a non-metal or metalloid to those atoms.", "Electrons between the atoms, as in an electride, count as an atom's unless the density has a maximum there.", "The values leave out spin–orbit coupling."], "structure": {"cell": {"a": 4.048, "c": 12.173}, "sites": [["Pt", "1a", 0, 0, 0], ["Pt", "2e", 0, 0.5, 0.5], ["Pt", "2g", 0, 0, 0.3361], ["Pt", "4i", 0, 0.5, 0.1746], ["In", "2h", 0.5, 0.5, 0.3395], ["Bi", "1c", 0.5, 0.5, 0]], "relaxed_in": "r²SCAN", "starting_structure": "a calculated one from the Alexandria database"}, "values": {"mean_charges_e": {"Pt": -0.37, "In": 1.14, "Bi": 1.07}, "mean_basin_volumes_Å3": {"Pt": 17.5, "In": 12.8, "Bi": 16.4}}, "ground_state": {"method": "r²SCAN", "program": "our DFT code", "energy_above_hull_meV_per_atom": 20, "magnetic_order": "none"}, "run_times": {"this_property": ["Our DFT code, r²SCAN single point with Bader charges (12 atoms, 432 k-points): 23 s on 4 vCPUs (AMD EPYC)."]}}